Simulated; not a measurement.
{"formula": "Cs2LiF3", "space_group": "C2/m", "property": "orbital make-up of the electronic states", "method": {"name": "r²SCAN, with Löwdin's projections of the states", "program": "our DFT code", "known_error": "In our tests on 61 crystals, our DFT code and VASP agreed within 0.05 eV on a centre and 1 point on a share nine times in ten, but another choice of orbitals often changes a share by 10 to 60% of itself, and typically moves a centre by 0.1 eV, or by 0.3 for an early metal's d and 0.7 for a metal's p."}, "notes": ["Our DFT code projects the states on free atoms' orbitals, made orthogonal by Löwdin's method, and our own script averages over energy, so counts and shares are approximate.", "A shell's centre is the mean energy of the middle 80% of its filled states, over all its element's atoms, and its marks are the means around their 10% and 90% points. Its count includes its share of the bonds, so a formally empty shell has one too.", "What a shell has below the lowest energy that is counted, as in the 2s bands of N, O and F, is left out, so its count can be short.", "Energies are from the valence-band top, and states are counted down to −12 eV, or −17 for Cs 5p. A shell may have gaps between its marks, so its centre is a mean and needn't be a level. Weight in a distant band can pull a mark far out, and the centre too.", "The shares of the highest filled and the lowest empty state are means over any states that are degenerate with them. Those within 0.3 eV can differ, since a flatter band nearby can outweigh that state.", "The empty d shell of Cs isn't projected on, so the other atoms' shares take in part of that weight.", "These states are calculated without spin–orbit coupling, which would split Cs 5p.", "The remaining notes are on the crystal's structure and ground state.", "The gap of a halide in r²SCAN is typically 25 to 35% too narrow, by our tests."], "caution": "Some of these results are doubtful; see the notes after them.", "values": {"filled_shells": {"Cs 5p": {"electrons_per_atom": 5.9, "centre_eV": -5.18, "lower_mark_eV": -5.8, "upper_mark_eV": -4.3}, "F 2p": {"electrons_per_atom": 5.9, "centre_eV": -0.59, "lower_mark_eV": -1.2, "upper_mark_eV": -0.2}}, "shares_within_0.3_eV_of_the_valence_band_top_percent": {"F 2p": 95, "the rest": 5}, "shares_within_0.3_eV_of_the_conduction_band_bottom_percent": {"F 2p": 1, "the rest": 99}, "shares_of_the_highest_filled_state_percent": {"F 2p": 95, "the rest": 5}, "shares_of_the_lowest_empty_state_percent": {"the rest": 100}}, "structure": {"cell": {"a": 11.923, "b": 6.101, "c": 8.421, "beta": 126.09}, "sites": [["Cs", "4i", 0.0778, 0, 0.345], ["Cs", "4i", 0.3136, 0, 0.189], ["Li", "4i", 0.3884, 0, 0.8288], ["F", "4g", 0, 0.2731, 0], ["F", "4i", 0.2126, 0, 0.7744], ["F", "4i", 0.3851, 0, 0.6033]], "relaxed_in": "r²SCAN", "starting_structure": "a calculated one from the Alexandria database"}, "ground_state": {"method": "r²SCAN", "program": "our DFT code", "energy_above_hull_meV_per_atom": 10, "magnetic_order": "none"}, "notes_on_the_results": {"notes": ["The highest energy at which Cs 5p holds most of the states is −4.53 eV, and the next band begins 3.15 eV above that.", "The rest of the states lies in shells that aren't named, such as most elements' outer s, or in no orbital, as between the atoms. At the conduction-band bottom it is so large that the named shells are a poor description. Most metals' empty p shells aren't projected on, so their neighbours' counts and shares take in part of that weight."]}, "run_times": {"this_property": ["Our DFT code, r²SCAN single point with density of states (12 atoms, 5×5×5 k-mesh, 11×11×11 k-mesh for the density of states): 1.7 min on 16 vCPUs (Intel Xeon)."]}}